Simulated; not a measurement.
{"formula": "SrBiO2Br", "space_group": "Cmcm", "property": "refractive index and optical absorption", "method": {"name": "r²SCAN with spin–orbit coupling, by independent particles, with the shift that would give HSE06's gap without the coupling, and without excitons, local fields or phonons", "program": "dft", "known_error": "In our tests it missed 15 measured gaps of compounds of Tl, Pb or Bi by 0.4 eV on average, mostly too low, and eight refractive indices were 4% too high."}, "notes": ["Each transition is smeared by 0.1 eV, which limits how well an onset is placed.", "The remaining notes are on the crystal's structure and ground state.", "With spin–orbit coupling a gap in r²SCAN is usually too narrow, so it needn't be nearer the real one than the gap without."], "values": {"refractive_index_at_long_wavelengths": 2.05, "electronic_permittivity": 4.19, "refractive_index_at_589_nm": 2.11, "refractive_index_at_589_nm_by_polarisation": {"along a": 2.13, "along b": 2.02, "along c": 2.17}, "birefringence_at_long_wavelengths": 0.133, "birefringence_at_589_nm": 0.15, "abbe_number": 23, "onset_of_direct_absorption_at_1_per_μm_eV": 4.47, "onset_above_band_gap_eV": 0.45, "onset_of_direct_absorption_at_10_per_μm_eV": 4.74, "direct_absorption_at_589_nm_per_μm": 0, "efficiency_of_an_ideal_solar_cell_0.5_μm_thick_by_direct_absorption_percent": 0.0}, "structure": {"cell": {"a": 5.8, "b": 12.925, "c": 5.674}, "sites": [["Sr", "4c", 0, 0.1029, 0.25], ["Bi", "4c", 0, 0.4217, 0.25], ["O", "8e", 0.268, 0, 0], ["Br", "4c", 0, 0.7555, 0.25]], "relaxed_in": "r²SCAN", "starting_structure": "a measured one from the Crystallography Open Database"}, "ground_state": {"method": "r²SCAN", "program": "dft", "energy_above_hull_meV_per_atom": 0, "magnetic_order": "none"}, "notes_on_the_results": {"notes": ["Every transition is moved up by 0.59 eV, which without the coupling would make the least direct gap 4.51 eV, as in HSE06. The coupling narrows r²SCAN's least direct gap by 0.36 eV, to 3.56 eV, which the shift makes 4.15 eV. It narrows r²SCAN's band gap by 0.23 eV, and the same change turns the 4.25 eV in HSE06 into 4.02 eV.", "Direct absorption that is under 1 per μm, but can still matter in a thick piece, begins at the least direct gap of 4.15 eV.", "Some polarisation reaches 1 per μm at 4.45 eV, and at 4.59 eV all of them do, a spread of 0.14 eV. By axis, it is first reached at 4.59 eV along a, 4.45 eV along b and 4.47 eV along c.", "Up to 11 eV, the mean ε₂, smoothed, has peaks of 5.2 at 5.5 eV, 5.9 at 6.4 eV and 5.0 at 8.9 eV.", "Without the coupling, by the same functional and shift, absorption would reach 1 per μm at 4.75 eV, which is 0.50 eV above its band gap of 4.25 eV; the spread between polarisations would be 0.46 eV; the index at 589 nm would be 2.09; the Abbe number would be 25.9; a film's efficiency would be 0.0%.", "The remaining notes are on the crystal's structure and ground state.", "Without spin–orbit coupling, a wide gap in r²SCAN of an oxide of Bi is typically within about 10% of the measured edge of absorption."]}, "run_times": {"this_property": ["r²SCAN single point (10 atoms, 48 k-points): 7 s on 4 vCPUs (AMD EPYC).", "HSE06 single point with band energies (10 atoms, 36 k-points, bands at 3 k-points): 13 s on 16 vCPUs (AMD EPYC).", "r²SCAN+SOC single point with band energies (10 atoms, 48 k-points, with a search for the band edges over many further k-points): 12 s on 16 vCPUs (AMD EPYC).", "r²SCAN+SOC single point with independent-particle optics (10 atoms, 90 k-points, 5,760-point k-mesh for the optics, 102 empty bands): 22 min on 32 vCPUs (AMD EPYC).", "r²SCAN single point with independent-particle optics (10 atoms, 90 k-points, 5,760-point k-mesh for the optics, 51 empty bands): 2.6 min on 16 vCPUs (AMD EPYC).", "r²SCAN single point with independent-particle optics (10 atoms, 96 k-points, 51 empty bands): 2.4 min on 4 vCPUs (AMD EPYC).", "Together these used 13 vCPU-hours."]}}